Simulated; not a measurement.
{"formula": "Sr2Pd4Ge3Bi", "space_group": "P-4m2", "property": "optical response and colour of a metal", "method": {"name": "r²SCAN", "program": "dft", "known_error": "In our tests on 21 metals, its reflectance near 633 nm missed the measured one by 4 percentage points in the median, but by 19 to 28 in copper, TiN and AuAl₂, and in an earlier test by 38 in VN."}, "notes": ["The spectrum is that of independent particles, without local fields or spin–orbit coupling. The free electrons' damping isn't calculated, but taken as 0.1 eV. The transitions between bands are smeared by 0.1 eV, and their lifetimes, which would smooth peaks and dips, are left out.", "A reflectance is a flat surface's at normal incidence, and the colour is that of its mirror reflection in daylight. They and ε are means over polarisations. The film is free-standing and has that mean ε, and the sunlight is AM1.5G. The sphere is far smaller than the wavelength, and a value for a range is a mean over photon energy. The dip is the lowest clear local minimum from 390 to 750 nm, and its place is only rough.", "The lowest plasmon is taken as the first energy at which ε₁ rises through zero with an ε₂ under 2, or under 5 if that zero is sharp. The strongest peak of energy loss can lie far higher. Over 8 eV ε₁ often grazes zero, so the plasmon can be many eV wide, and another zero could have counted. Its energy hasn't been tested against measurement."], "structure": {"cell": {"a": 4.493, "c": 10.493}, "sites": [["Sr", "2g", 0, 0.5, 0.2399], ["Pd", "1a", 0, 0, 0], ["Pd", "1b", 0.5, 0.5, 0], ["Pd", "2g", 0, 0.5, 0.651], ["Ge", "1c", 0.5, 0.5, 0.5], ["Ge", "2g", 0, 0.5, 0.8879], ["Bi", "1d", 0, 0, 0.5]], "relaxed_in": "r²SCAN", "starting_structure": "a calculated one from the Alexandria database"}, "values": {"unscreened_plasma_energy_of_free_electrons_eV": 4.68, "least_unscreened_plasma_energy_over_polarisations_eV": 2.34, "polarisation_of_plasmon_and_onset": "across c", "lowest_plasmon_eV": 12.22, "interband_onset_eV": null, "reflectance_percent": {"450 nm": 37, "550 nm": 63, "633 nm": 68, "650 nm": 68}, "permittivity_at_633_nm": {"ε1": -10, "ε2": 12}, "dip_in_reflectance": {"wavelength_nm": 410, "reflectance_percent": 28}, "interband_ε2": {"0.5 eV": 57, "0.75 eV": 49, "1 eV": 36, "1.25 eV": 25, "1.5 eV": 17, "2 eV": 11, "3 eV": 5.0, "5 eV": 7.0}, "plasmonic_quality_−ε1/ε2_at_633_nm": 0.87, "colour_CIELAB": {"L*": 83, "a*": -3, "b*": 24, "C*": 24}, "sunlight_absorbed_by_an_opaque_piece_percent": 34, "daylight_through_a_10_nm_film_percent": 44, "width_of_hyperbolic_range_eV": 0.0, "absorption_of_a_small_sphere_in_water_um2_per_um3": {"400 to 700 nm": 34, "700 to 1350 nm": 4.4}, "mean_interband_ε2_from_800_to_2500_nm": 36}, "ground_state": {"method": "r²SCAN", "program": "dft", "energy_above_hull_meV_per_atom": 60, "magnetic_order": "none"}, "notes_on_the_results": {"notes": ["The free electrons' plasma energy is 4.68 eV (5.5 across c and 2.3 along c). The plasmon is given for light polarised across c, where the crystal conducts best. That polarisation's ε₁ first rises through zero at 2.79 eV, but with an ε₂ of 5.0 that is too damped to count as a plasmon. With such a loss a zero counts only if its width is under a fifth of its energy, and this one's width is 1.56 eV. The lowest zero that is sharp, or has little loss, is the plasmon at 12.22 eV.", "Up to 8 eV, the mean ε₂ of the transitions between bands has a local peak of 7.7 at 4.5 eV. For light polarised across c, the ε₂ of the transitions between bands is already over 1 at 0.3 eV, the lowest energy that is looked at, so no onset is given. A clear window, in which it stays under 1 just above the plasmon, is looked for only where the plasmon lies under 5 eV.", "At 633 nm, depending on the polarisation, it reflects 69% across c and 67% along c, a contrast of 2 points.", "Between 0.5 and 5 eV, a small sphere of it in water absorbs with its most prominent peak at 2.64 eV, where its cross-section for each volume is 51 μm² per μm³ and ε is −4.6 + 5.2i for the polarisation that absorbs most. The sphere's plasmon needs ε₁ near −3.5 and a small ε₂.", "From 0.3 eV, the lowest energy that is looked at, to 1.10 eV, ε₁ is negative for one polarisation and positive for another, and that is the widest of several such stretches. But to count as hyperbolic it has to be larger in size than ε₂ in both, and no such range is 0.05 eV wide. Within that stretch it comes nearest at 0.64 eV, where ε is −70 + 68i across c and 27 + 45i along c."]}, "run_times": {"this_property": ["r²SCAN single point with independent-particle optics (10 atoms, 294 k-points, 147-point k-mesh for the optics, 169 bands, k·p interpolation between the k-points): 2.3 min on 4 vCPUs (AMD EPYC)."]}}